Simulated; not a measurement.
{"material": "monolayer TiS₃ on IrTe₂", "family": "contacts to monolayer semiconductors", "design": {"channel": "TiS3", "contact": "IrTe2", "face": null}, "system": "monolayer TiS₃ on IrTe₂", "channel": "TiS₃", "contact": "IrTe₂", "contact_structure": "1T", "contact_face": "(0001)", "method": "One unstrained sheet on a slab of the contact, relaxed in r²SCAN+rVV10 by our DFT code, with 0.1 eV of Gaussian smearing, from a structure that the learned potential PET-MAD had chosen and relaxed. The Fermi level and the electrostatic potential are from r²SCAN+rVV10 single points in our DFT code. The work of separation is from r²SCAN+rVV10 single points on the whole and its two parts, in our DFT code. The free sheet's HSE06 band edges, from our DFT code, with corrections for spin–orbit coupling and the k-mesh from r²SCAN+rVV10 in VASP 6.6.1 (our patched build), are placed by the electrostatic potential at the sheet's innermost atoms. The values are the cells' weighted mean.", "check_against_measurements": {"summary": "Against published spectra of 18 monolayers on clean conductors (such as those of Bruix et al.), hole barriers were 0.20 eV off (root mean square, and 0.64 at worst), and the change from one channel to another 0.13 eV off, while three monolayer transistors' electron barriers (Xing et al. and Liu et al.) were 0.16 to 0.63 eV under the calculated ones. The change from one contact to another is much less sure: in those spectra it was 0.23 eV off, no better than predicting no change (0.20), and in devices, mostly of thicker flakes that were calculated as one sheet, it was 0.34 eV off against 0.42, a gain that rests on one laboratory's series, with only 5 of 14 large calculated changes measured at half their size or more. One more measured contact gave no result, as its relaxation didn't settle. A later comparison, with one spectrum each of MoSSe, WSSe, PtTe₂, phosphorene, arsenene and PbI₂ (such as that of Sakano et al.), was worse: their hole barriers were 0.38 eV off (0.73 for phosphorene), and a change of channel 0.41 eV, against 0.73 for predicting none. Beyond those, only the dichalcogenides of Mo and W, PtSe₂, InSe and GaSe were compared. The other properties, the metallic compounds and most of the other contacts weren't.", "properties": {"electron barrier": {"bar": "missed, with an error of 0.23 eV in a change of contact in spectra, against 0.20 for predicting no change, though it met the bar in devices and, over all the spectra, for a change of channel", "least_change_taken_as_resolved": "0.45 eV"}, "hole barrier": {"bar": "missed, with an error of 0.23 eV in a change of contact in spectra, against 0.20 for predicting no change, though it met the bar in devices and, over all the spectra, for a change of channel", "least_change_taken_as_resolved": "0.45 eV"}}, "failed": {"a barrier's change between two contacts, against spectra": "an error in a change of 0.23 eV, against a bar of 0.40 and 0.20 for predicting no change, though it beat that against devices"}}, "limits": "This is an ideal, clean and static contact to an undoped sheet, unlike a metal that is evaporated straight onto one. The free sheet's edges are moved rigidly, which leaves out the contact's screening of the gap and the mixing of their states. Barriers read from transistors can be far lower. Only pure Fe, Co and Ni have spin, and no charge density wave is looked for, though a contact's free top layer can relax into one. The sheet can shift one thin slab's work function by up to about 0.3 eV.", "definitions": "The electron barrier is the sheet's conduction edge less the Fermi level, and the hole barrier the Fermi level less its valence edge. The spacing is between the two facing planes of atoms. The work of separation parts the two without letting either relax.", "free_sheet": {"structure": "ZrSe₃ type", "lattice_A": [3.401, 5.006], "ionisation_energy_eV": 5.817, "electron_affinity_eV": 4.702}, "values": {"electron_barrier_eV": 0.463, "hole_barrier_eV": 0.652, "work_function_of_slab_underside_eV": 5.108, "vacuum_level_change_on_adding_sheet_eV": 0.051, "rigid_work_of_separation_J_per_m2": 0.363, "spacing_between_outer_planes_A": 3.206}, "cells": [{"contact_thickness": "2 layers", "contact_strains": [0.0159, -0.0038], "area_A2": 68.1, "weight": 0.691, "values": {"electron_barrier_eV": 0.457, "hole_barrier_eV": 0.658, "work_function_of_slab_underside_eV": 5.109, "vacuum_level_change_on_adding_sheet_eV": 0.044, "rigid_work_of_separation_J_per_m2": 0.366, "spacing_between_outer_planes_A": 3.196}, "largest_force_eV_per_A": 0.012, "structure_from_learned_potential": {"cell_A": [[-6.802, 0.0, 0.0], [-3.401, -10.012, 0.0], [0.0, 0.0, 30.911]], "symbols": ["Ti", "Ti", "S", "S", "S", "S", "S", "S", "Ti", "Ti", "S", "S", "S", "S", "S", "S", "Ti", "Ti", "S", "S", "S", "S", "S", "S", "Ti", "Ti", "S", "S", "S", "S", "S", "S", "Te", "Te", "Te", "Te", "Te", "Ir", "Ir", "Ir", "Ir", "Ir", "Te", "Te", "Te", "Te", "Te", "Te", "Te", "Te", "Te", "Te", "Ir", "Ir", "Ir", "Ir", "Ir", "Te", "Te", "Te", "Te", "Te"], "positions_A": [[-11.846, -6.788, 22.41], [-10.148, -4.282, 19.738], [-11.845, -5.303, 18.235], [-10.149, -5.774, 23.91], [-11.855, -3.266, 18.227], [-10.144, -2.801, 23.908], [-11.845, -4.284, 21.502], [-10.146, -6.786, 20.638], [-8.445, -6.788, 22.409], [-6.746, -4.28, 19.74], [-8.435, -5.298, 18.223], [-6.748, -5.775, 23.911], [-8.456, -3.263, 18.238], [-6.744, -2.801, 23.909], [-8.445, -4.285, 21.501], [-6.744, -6.786, 20.639], [-8.445, -1.781, 22.408], [-6.746, 0.723, 19.738], [-8.444, -0.3, 18.241], [-6.749, -0.768, 23.911], [-8.45, 1.735, 18.218], [-6.743, 2.205, 23.909], [-8.444, 0.723, 21.501], [-6.742, -1.779, 20.639], [-5.044, -1.781, 22.411], [-3.346, 0.727, 19.738], [-5.032, -0.288, 18.215], [-3.346, -0.769, 23.91], [-5.061, 1.747, 18.242], [-3.343, 2.204, 23.908], [-5.044, 0.72, 21.502], [-3.345, -1.779, 20.639], [-6.799, -4.005, 15.059], [-3.401, -2.001, 15.121], [0.001, -0.0, 15.062], [-6.805, -8.001, 15.066], [-3.403, -6.017, 15.09], [-5.659, -6.007, 13.701], [-2.284, -4.001, 13.729], [-5.648, -2.002, 13.717], [-2.279, -0.011, 13.722], [-9.071, -8.004, 13.701], [-4.533, -4.004, 12.335], [-1.128, -2.008, 12.369], [-4.535, 0.004, 12.339], [-4.54, -8.023, 12.347], [-7.937, -5.994, 12.354], [-6.802, -4.005, 9.73], [-3.401, -2.002, 9.73], [0.0, 0.0, 9.73], [-6.802, -8.01, 9.73], [-3.401, -6.007, 9.73], [-5.668, -6.007, 8.389], [-2.267, -4.005, 8.389], [-5.668, -2.002, 8.389], [-2.267, 0.0, 8.389], [-9.07, -8.01, 8.389], [-4.535, -4.005, 7.0], [-1.134, -2.002, 7.0], [-4.535, 0.0, 7.0], [-4.535, -8.01, 7.0], [-7.936, -6.007, 7.0]]}, "structure_after_dft": {"cell_A": [[-6.802, 0.0, 0.0], [-3.401, -10.012, 0.0], [0.0, 0.0, 30.911]], "symbols": ["Ti", "Ti", "S", "S", "S", "S", "S", "S", "Ti", "Ti", "S", "S", "S", "S", "S", "S", "Ti", "Ti", "S", "S", "S", "S", "S", "S", "Ti", "Ti", "S", "S", "S", "S", "S", "S", "Te", "Te", "Te", "Te", "Te", "Ir", "Ir", "Ir", "Ir", "Ir", "Te", "Te", "Te", "Te", "Te", "Te", "Te", "Te", "Te", "Te", "Ir", "Ir", "Ir", "Ir", "Ir", "Te", "Te", "Te", "Te", "Te"], "positions_A": [[-11.831, -6.785, 22.417], [-10.13, -4.285, 19.751], [-11.84, -5.304, 18.26], [-10.131, -5.769, 23.918], [-11.832, -3.266, 18.251], [-10.131, -2.797, 23.916], [-11.827, -4.282, 21.524], [-10.131, -6.786, 20.645], [-8.431, -6.786, 22.416], [-6.728, -4.28, 19.761], [-8.416, -5.3, 18.247], [-6.73, -5.767, 23.915], [-8.424, -3.263, 18.251], [-6.73, -2.798, 23.914], [-8.433, -4.283, 21.523], [-6.729, -6.785, 20.646], [-8.431, -1.779, 22.415], [-6.728, 0.716, 19.757], [-8.436, -0.299, 18.257], [-6.73, -0.762, 23.915], [-8.413, 1.738, 18.242], [-6.73, 2.207, 23.915], [-8.43, 0.725, 21.523], [-6.728, -1.78, 20.645], [-5.028, -1.779, 22.416], [-3.327, 0.731, 19.754], [-5.015, -0.29, 18.241], [-3.328, -0.761, 23.915], [-5.041, 1.748, 18.262], [-3.329, 2.21, 23.917], [-5.027, 0.722, 21.523], [-3.329, -1.779, 20.643], [-6.719, -4.068, 15.048], [-3.322, -2.058, 15.076], [0.082, -0.058, 15.045], [-6.725, -8.073, 15.049], [-3.326, -6.073, 15.061], [-5.607, -6.074, 13.714], [-2.208, -4.061, 13.728], [-5.601, -2.061, 13.72], [-2.205, -0.067, 13.716], [-9.008, -8.063, 13.71], [-4.487, -4.075, 12.343], [-1.086, -2.074, 12.341], [-4.487, -0.066, 12.338], [-4.49, -8.082, 12.334], [-7.893, -6.066, 12.338], [-6.802, -4.005, 9.716], [-3.401, -2.002, 9.716], [0.0, 0.0, 9.716], [-6.802, -8.01, 9.716], [-3.401, -6.007, 9.716], [-5.668, -6.007, 8.356], [-2.267, -4.005, 8.356], [-5.668, -2.002, 8.356], [-2.267, 0.0, 8.356], [-9.07, -8.01, 8.356], [-4.535, -4.005, 6.985], [-1.134, -2.002, 6.985], [-4.535, 0.0, 6.985], [-4.535, -8.01, 6.985], [-7.936, -6.007, 6.985]]}}, {"contact_thickness": "2 layers", "contact_strains": [-0.0038, -0.0232], "area_A2": 170.26, "weight": 0.309, "values": {"electron_barrier_eV": 0.475, "hole_barrier_eV": 0.64, "work_function_of_slab_underside_eV": 5.104, "vacuum_level_change_on_adding_sheet_eV": 0.066, "rigid_work_of_separation_J_per_m2": 0.357, "spacing_between_outer_planes_A": 3.23}, "largest_force_eV_per_A": 0.035, "structure_from_learned_potential": {"cell_A": [[-6.802, 0.0, 0.0], [-3.401, -25.03, 0.0], [0.0, 0.0, 31.192]], "symbols": ["Ti", "Ti", "S", "S", "S", "S", "S", "S", "Ti", "Ti", "S", "S", "S", "S", "S", "S", "Ti", "Ti", "S", "S", "S", "S", "S", "S", "Ti", "Ti", "S", "S", "S", "S", "S", "S", "Ti", "Ti", "S", "S", "S", "S", "S", "S", "Ti", "Ti", "S", "S", "S", "S", "S", "S", "Ti", "Ti", "S", "S", "S", "S", "S", "S", "Ti", "Ti", "S", "S", "S", "S", "S", "S", "Ti", "Ti", "S", "S", "S", "S", "S", "S", "Ti", "Ti", "S", "S", "S", "S", "S", "S", "Te", "Te", "Te", "Te", "Te", "Te", "Te", "Te", "Te", "Te", "Te", "Te", "Te", "Ir", "Ir", "Ir", "Ir", "Ir", "Ir", "Ir", "Ir", "Ir", "Ir", "Ir", "Ir", "Ir", "Te", "Te", "Te", "Te", "Te", "Te", "Te", "Te", "Te", "Te", "Te", "Te", "Te", "Te", "Te", "Te", "Te", "Te", "Te", "Te", "Te", "Te", "Te", "Te", "Te", "Te", "Ir", "Ir", "Ir", "Ir", "Ir", "Ir", "Ir", "Ir", "Ir", "Ir", "Ir", "Ir", "Ir", "Te", "Te", "Te", "Te", "Te", "Te", "Te", "Te", "Te", "Te", "Te", "Te", "Te"], "positions_A": [[-11.902, -24.43, 22.691], [-10.203, -21.921, 20.018], [-11.89, -22.942, 18.504], [-10.204, -23.417, 24.191], [-11.919, -20.907, 18.517], [-10.201, -20.443, 24.187], [-11.902, -21.928, 21.781], [-10.202, -24.428, 20.919], [-11.902, -19.424, 22.688], [-10.203, -16.918, 20.019], [-11.899, -17.939, 18.515], [-10.205, -18.411, 24.189], [-11.907, -15.904, 18.503], [-10.201, -15.438, 24.187], [-11.902, -16.92, 21.779], [-10.2, -19.422, 20.918], [-11.902, -14.418, 22.688], [-10.204, -11.913, 20.016], [-11.903, -12.933, 18.513], [-10.205, -13.405, 24.188], [-11.91, -10.897, 18.505], [-10.2, -10.433, 24.186], [-11.901, -11.914, 21.78], [-10.201, -14.416, 20.917], [-11.902, -9.413, 22.69], [-10.204, -6.904, 20.019], [-11.891, -7.922, 18.501], [-10.204, -8.4, 24.19], [-11.919, -5.887, 18.518], [-10.201, -5.427, 24.189], [-11.902, -6.911, 21.782], [-10.202, -9.41, 20.918], [-8.501, -24.43, 22.69], [-6.803, -21.925, 20.019], [-8.502, -22.945, 18.516], [-6.804, -23.416, 24.191], [-8.505, -20.909, 18.503], [-6.8, -20.443, 24.187], [-8.501, -21.925, 21.781], [-6.8, -24.428, 20.92], [-8.501, -19.424, 22.689], [-6.803, -16.916, 20.016], [-8.495, -17.933, 18.503], [-6.803, -18.411, 24.189], [-8.517, -15.898, 18.515], [-6.8, -15.438, 24.186], [-8.5, -16.922, 21.78], [-6.801, -19.422, 20.918], [-8.501, -14.418, 22.688], [-6.802, -11.911, 20.018], [-8.49, -12.928, 18.499], [-6.804, -13.406, 24.189], [-8.513, -10.893, 18.517], [-6.8, -10.433, 24.187], [-8.501, -11.917, 21.779], [-6.8, -14.416, 20.917], [-8.501, -9.413, 22.688], [-6.802, -6.908, 20.02], [-8.503, -7.926, 18.516], [-6.804, -8.4, 24.19], [-8.504, -5.89, 18.508], [-6.8, -5.426, 24.189], [-8.501, -6.908, 21.782], [-6.799, -9.41, 20.918], [-8.501, -4.407, 22.691], [-6.804, -1.9, 20.02], [-8.499, -2.919, 18.512], [-6.804, -3.394, 24.191], [-8.514, -0.883, 18.514], [-6.8, -0.419, 24.188], [-8.5, -1.903, 21.783], [-6.8, -4.405, 20.92], [-5.1, -4.407, 22.691], [-3.401, -1.9, 20.022], [-5.093, -2.92, 18.511], [-3.403, -3.394, 24.192], [-5.109, -0.884, 18.515], [-3.399, -0.419, 24.189], [-5.1, -1.903, 21.782], [-3.399, -4.405, 20.92], [-6.835, -3.834, 15.357], [-3.437, -1.9, 15.327], [-0.033, 0.031, 15.359], [-6.832, -7.68, 15.312], [-3.431, -5.746, 15.305], [-6.833, -11.524, 15.321], [-3.432, -9.598, 15.4], [-6.832, -15.374, 15.329], [-3.431, -13.459, 15.327], [-6.833, -19.235, 15.399], [-3.431, -17.306, 15.322], [-6.832, -23.086, 15.304], [-3.432, -21.151, 15.312], [-5.687, -5.741, 13.896], [-2.263, -3.81, 13.9], [-5.698, -1.901, 13.923], [-5.642, -9.608, 13.919], [-2.292, -7.711, 13.911], [-5.678, -13.449, 13.899], [-2.296, -11.497, 13.924], [-5.696, -17.335, 13.925], [-2.274, -15.385, 13.898], [-5.693, -21.122, 13.91], [-9.044, -19.225, 13.92], [-2.26, 0.006, 13.9], [-9.089, -23.092, 13.898], [-4.53, -3.812, 12.499], [-1.124, -1.899, 12.461], [-7.931, -25.014, 12.5], [-4.537, -7.668, 12.483], [-1.147, -5.762, 12.501], [-4.53, -11.53, 12.474], [-7.907, -9.604, 12.5], [-4.544, -15.394, 12.508], [-7.946, -13.433, 12.507], [-4.506, -19.222, 12.5], [-7.93, -17.298, 12.474], [-4.548, -23.064, 12.5], [-7.939, -21.159, 12.483], [-6.802, -3.851, 9.846], [-3.401, -1.925, 9.846], [0.0, 0.0, 9.846], [-6.802, -7.702, 9.846], [-3.401, -5.776, 9.846], [-6.802, -11.552, 9.846], [-3.401, -9.627, 9.846], [-6.802, -15.403, 9.846], [-3.401, -13.478, 9.846], [-6.802, -19.254, 9.846], [-3.401, -17.328, 9.846], [-6.802, -23.104, 9.846], [-3.401, -21.179, 9.846], [-5.668, -5.776, 8.45], [-2.267, -3.851, 8.45], [-5.668, -1.925, 8.45], [-5.668, -9.627, 8.45], [-2.267, -7.702, 8.45], [-5.668, -13.478, 8.45], [-2.267, -11.552, 8.45], [-5.668, -17.328, 8.45], [-2.267, -15.403, 8.45], [-5.668, -21.179, 8.45], [-9.07, -19.254, 8.45], [-2.267, 0.0, 8.45], [-9.07, -23.104, 8.45], [-4.535, -3.851, 7.0], [-1.134, -1.925, 7.0], [-7.936, -25.03, 7.0], [-4.535, -7.702, 7.0], [-1.134, -5.776, 7.0], [-4.535, -11.552, 7.0], [-7.936, -9.627, 7.0], [-4.535, -15.403, 7.0], [-7.936, -13.478, 7.0], [-4.535, -19.254, 7.0], [-7.936, -17.328, 7.0], [-4.535, -23.104, 7.0], [-7.936, -21.179, 7.0]]}, "structure_after_dft": {"cell_A": [[-6.802, 0.0, 0.0], [-3.401, -25.03, 0.0], [0.0, 0.0, 31.192]], "symbols": ["Ti", "Ti", "S", "S", "S", "S", "S", "S", "Ti", "Ti", "S", "S", "S", "S", "S", "S", "Ti", "Ti", "S", "S", "S", "S", "S", "S", "Ti", "Ti", "S", "S", "S", "S", "S", "S", "Ti", "Ti", "S", "S", "S", "S", "S", "S", "Ti", "Ti", "S", "S", "S", "S", "S", "S", "Ti", "Ti", "S", "S", "S", "S", "S", "S", "Ti", "Ti", "S", "S", "S", "S", "S", "S", "Ti", "Ti", "S", "S", "S", "S", "S", "S", "Ti", "Ti", "S", "S", "S", "S", "S", "S", "Te", "Te", "Te", "Te", "Te", "Te", "Te", "Te", "Te", "Te", "Te", "Te", "Te", "Ir", "Ir", "Ir", "Ir", "Ir", "Ir", "Ir", "Ir", "Ir", "Ir", "Ir", "Ir", "Ir", "Te", "Te", "Te", "Te", "Te", "Te", "Te", "Te", "Te", "Te", "Te", "Te", "Te", "Te", "Te", "Te", "Te", "Te", "Te", "Te", "Te", "Te", "Te", "Te", "Te", "Te", "Ir", "Ir", "Ir", "Ir", "Ir", "Ir", "Ir", "Ir", "Ir", "Ir", "Ir", "Ir", "Ir", "Te", "Te", "Te", "Te", "Te", "Te", "Te", "Te", "Te", "Te", "Te", "Te", "Te"], "positions_A": [[-11.914, -24.429, 22.702], [-10.216, -21.919, 20.041], [-11.901, -22.939, 18.525], [-10.213, -23.41, 24.2], [-11.925, -20.902, 18.547], [-10.214, -20.441, 24.2], [-11.916, -21.927, 21.808], [-10.215, -24.428, 20.93], [-11.915, -19.423, 22.7], [-10.216, -16.922, 20.046], [-11.916, -17.939, 18.543], [-10.214, -18.405, 24.2], [-11.903, -15.902, 18.529], [-10.214, -15.436, 24.201], [-11.918, -16.918, 21.809], [-10.213, -19.422, 20.931], [-11.914, -14.417, 22.703], [-10.216, -11.918, 20.038], [-11.928, -12.936, 18.547], [-10.214, -13.4, 24.204], [-11.919, -10.898, 18.538], [-10.213, -10.428, 24.202], [-11.912, -11.913, 21.811], [-10.214, -14.416, 20.932], [-11.914, -9.411, 22.703], [-10.216, -6.9, 20.039], [-11.907, -7.92, 18.529], [-10.213, -8.392, 24.201], [-11.928, -5.883, 18.547], [-10.214, -5.422, 24.202], [-11.914, -6.909, 21.809], [-10.216, -9.411, 20.93], [-8.514, -24.428, 22.701], [-6.815, -21.932, 20.038], [-8.527, -22.949, 18.548], [-6.813, -23.412, 24.202], [-8.508, -20.912, 18.528], [-6.812, -20.441, 24.2], [-8.513, -21.924, 21.808], [-6.812, -24.428, 20.931], [-8.513, -19.423, 22.702], [-6.815, -16.914, 20.037], [-8.515, -17.933, 18.536], [-6.812, -18.406, 24.201], [-8.529, -15.895, 18.548], [-6.813, -15.434, 24.204], [-8.511, -16.92, 21.81], [-6.815, -19.422, 20.929], [-8.513, -14.417, 22.703], [-6.815, -11.911, 20.047], [-8.501, -12.93, 18.53], [-6.812, -13.398, 24.201], [-8.515, -10.893, 18.544], [-6.813, -10.429, 24.201], [-8.517, -11.915, 21.81], [-6.813, -14.417, 20.932], [-8.514, -9.411, 22.701], [-6.814, -6.912, 20.042], [-8.523, -7.93, 18.549], [-6.813, -8.393, 24.202], [-8.501, -5.893, 18.524], [-6.812, -5.424, 24.2], [-8.515, -6.906, 21.808], [-6.812, -9.411, 20.932], [-8.513, -4.405, 22.702], [-6.815, -1.901, 20.036], [-8.522, -2.919, 18.541], [-6.812, -3.388, 24.202], [-8.525, -0.882, 18.543], [-6.812, -0.416, 24.202], [-8.51, -1.902, 21.81], [-6.814, -4.404, 20.93], [-5.113, -4.405, 22.701], [-3.414, -1.901, 20.046], [-5.106, -2.92, 18.535], [-3.412, -3.386, 24.2], [-5.106, -0.883, 18.534], [-3.412, -0.417, 24.2], [-5.116, -1.901, 21.809], [-3.411, -4.404, 20.931], [-6.873, -3.856, 15.315], [-3.465, -1.924, 15.302], [-0.072, 0.008, 15.316], [-6.875, -7.706, 15.296], [-3.471, -5.795, 15.28], [-6.872, -11.546, 15.297], [-3.491, -9.618, 15.38], [-6.873, -15.411, 15.293], [-3.47, -13.462, 15.284], [-6.886, -19.259, 15.36], [-3.47, -17.33, 15.299], [-6.874, -23.092, 15.287], [-3.474, -21.178, 15.298], [-5.728, -5.773, 13.886], [-2.316, -3.857, 13.892], [-5.72, -1.923, 13.904], [-5.688, -9.625, 13.901], [-2.326, -7.764, 13.896], [-5.728, -13.48, 13.886], [-2.33, -11.483, 13.905], [-5.728, -17.374, 13.904], [-2.325, -15.399, 13.888], [-5.725, -21.135, 13.896], [-9.098, -19.258, 13.9], [-2.314, 0.007, 13.892], [-9.126, -23.107, 13.886], [-4.57, -3.847, 12.49], [-1.164, -1.926, 12.49], [-7.968, -25.032, 12.488], [-4.564, -7.697, 12.48], [-1.181, -5.8, 12.504], [-4.566, -11.557, 12.482], [-7.926, -9.626, 12.465], [-4.585, -15.42, 12.502], [-7.99, -13.45, 12.51], [-4.538, -19.251, 12.474], [-7.968, -17.323, 12.485], [-4.576, -23.086, 12.497], [-7.964, -21.18, 12.481], [-6.802, -3.851, 9.81], [-3.401, -1.925, 9.81], [0.0, 0.0, 9.81], [-6.802, -7.702, 9.81], [-3.401, -5.776, 9.81], [-6.802, -11.552, 9.81], [-3.401, -9.627, 9.81], [-6.802, -15.403, 9.81], [-3.401, -13.478, 9.81], [-6.802, -19.254, 9.81], [-3.401, -17.328, 9.81], [-6.802, -23.104, 9.81], [-3.401, -21.179, 9.81], [-5.668, -5.776, 8.42], [-2.267, -3.851, 8.42], [-5.668, -1.925, 8.42], [-5.668, -9.627, 8.42], [-2.267, -7.702, 8.42], [-5.668, -13.478, 8.42], [-2.267, -11.552, 8.42], [-5.668, -17.328, 8.42], [-2.267, -15.403, 8.42], [-5.668, -21.179, 8.42], [-9.07, -19.254, 8.42], [-2.267, 0.0, 8.42], [-9.07, -23.104, 8.42], [-4.535, -3.851, 6.982], [-1.134, -1.925, 6.982], [-7.936, -25.03, 6.982], [-4.535, -7.702, 6.982], [-1.134, -5.776, 6.982], [-4.535, -11.552, 6.982], [-7.936, -9.627, 6.982], [-4.535, -15.403, 6.982], [-7.936, -13.478, 6.982], [-4.535, -19.254, 6.982], [-7.936, -17.328, 6.982], [-4.535, -23.104, 6.982], [-7.936, -21.179, 6.982]]}}], "notes_on_the_results": {"notes": ["in the first cell, the learned potential slid the contact's top layer out of its crystal's stacking, so a second start was made with that slide forbidden; once DFT had relaxed both freely, the second was 13.8 meV/Å² lower in energy, so the second is given", "in the second cell, the contact's top layer has distorted, by up to 0.07 Å, as in a charge density wave that fits this cell or by the sheet's pull, while the slab's bottom was held flat, so the barriers and the step in the vacuum level include any change that this makes in the contact", "in the slab's own method the sheet's conduction edge lies at +0.09 eV from the Fermi level, so with 0.1 eV of smearing electrons enter that band and hold the Fermi level there; the electron barrier uses HSE06's edge with its spin–orbit shift, which lies at +0.37 eV from that one"]}, "run_times": ["starting structure from the learned potential PET-MAD, 3 runs (62 to 158 atoms): 45 to 90 s each on 16 vCPUs (AMD EPYC).", "r²SCAN+rVV10 relaxation in our DFT code, 2 runs (62 atoms): 480 to 974 s each on 16 vCPUs (AMD EPYC, Intel Xeon).", "r²SCAN+rVV10 relaxation in our DFT code (158 atoms): 2,660 s on 60 vCPUs (Intel Xeon).", "r²SCAN+rVV10 single point in our DFT code (158 atoms): 297 s on 60 vCPUs (AMD EPYC).", "r²SCAN+rVV10 single points on the whole and its two parts in our DFT code (158 atoms): 775 s on 60 vCPUs (Intel Xeon).", "r²SCAN+rVV10 single point in our DFT code (62 atoms): 145 s on 16 vCPUs (Intel Xeon).", "r²SCAN+rVV10 single points on the whole and its two parts in our DFT code (62 atoms): 434 s on 16 vCPUs (Intel Xeon)."]}